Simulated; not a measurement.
{"formula": "La3Pd7Ga2", "space_group": "I4/mmm", "property": "Bader charges", "method": {"name": "r²SCAN, with Bader's analysis of the density", "program": "our DFT code", "known_error": "In our tests on over 100 crystals, our DFT code's and VASP's mean charges of an element differed by 0.01 e in the median, and by about 0.3 e at most, in perchlorates, where our DFT code's match a calculation with all the electrons."}, "notes": ["Sites are numbered by element in the order of the structure's list, and are given only where an element's atoms differ by 0.05 e or more.", "A Bader charge is not an oxidation state: in a salt it's usually smaller, and in an alloy it also counts how the atoms share the space.", "Our own script averages the atoms' charges, and gives any maximum of the density on a bond between two like atoms of a non-metal or metalloid to those atoms.", "Electrons between the atoms, as in an electride, count as an atom's unless the density has a maximum there."], "structure": {"cell": {"a": 4.156, "c": 28.132}, "sites": [["La", "2a", 0, 0, 0], ["La", "4e", 0, 0, 0.176], ["Pd", "2b", 0, 0, 0.5], ["Pd", "4e", 0, 0, 0.2837], ["Pd", "8g", 0, 0.5, 0.0775], ["Ga", "4e", 0, 0, 0.3741]], "relaxed_in": "r²SCAN", "starting_structure": "a calculated one from the Alexandria database"}, "values": {"mean_charges_e": {"La": 1.54, "Pd": -0.72, "Ga": 0.19}, "charges_of_unlike_sites_e": {"La1": 1.46, "La2": 1.58, "Pd1": -0.58, "Pd2": -1.0, "Pd3": -0.6}, "mean_basin_volumes_Å3": {"La": 20.7, "Pd": 21.5, "Ga": 15.0}}, "ground_state": {"method": "r²SCAN", "program": "our DFT code", "energy_above_hull_meV_per_atom": 88, "magnetic_order": "none"}, "run_times": {"this_property": ["Our DFT code, r²SCAN single point with Bader charges (12 atoms, 400 k-points): 57 s on 4 vCPUs (Intel Xeon)."]}}